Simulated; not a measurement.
{"formula": "Pd6InSb2", "space_group": "P-62m", "property": "relaxed structure and formation energy", "method": {"name": "r²SCAN", "program": "dft", "known_error": "On compounds other than oxides and halides in our tests, it missed measured formation enthalpies by 0.06 eV per atom and volumes by 1.6% on average. Its competing phases and elements may have used any of our builds. Put on one zero, their energies agreed within 0.13 meV per atom in nine of ten, but about one magnetic run in fifty ended in another state."}, "notes": ["A learned potential took the relaxation's first steps, and DFT finished it. No distortion of lower symmetry was looked for, except any that an order of spins or orbitals brings, so the crystal may be unstable against one.", "The values with spin–orbit coupling rest on a further run, with no atom moved. All the others leave it out.", "The hull is built from a list of measured and predicted phases of these elements, in the same method. Most of those were relaxed by a learned potential and then loosely by DFT, which in a few left the potential's cell as it was.", "In our tests the cohesive energies of 22 transition metals missed by 0.4 eV per atom on average, and a compound carries its elements' errors in proportion.", "The states at the Fermi level are averaged over about 0.1 eV.", "A label such as Pd1 counts that element's sites, in the structure's order.", "The formation energy is relative to fcc Pd (ferromagnetic in r²SCAN, unlike the real metal; the moments lower that metal by about 10 meV per Pd atom), tetragonal In and rhombohedral Sb.", "Our list of phases has no other structure of this formula, so none was compared."], "values": {"formation_energy_eV_per_atom": -0.48, "energy_above_hull_meV_per_atom": 14, "cohesive_energy_eV_per_atom": 4.05, "band_gap_eV": 0.0, "states_at_fermi_level_per_eV_per_atom": 0.18, "unenhanced_sommerfeld_coefficient_mJ_per_K2_per_mol_of_atoms": 0.44, "density_g_per_cm3": 10.7, "volume_Å3_per_atom": 17.18, "magnetic_order": "none", "formation_energy_with_spin_orbit_eV_per_atom": -0.473, "band_gap_with_spin_orbit_eV": 0.0, "states_at_fermi_level_with_spin_orbit_per_eV_per_atom": 0.19, "dimensions_of_bonding": 3, "is_polar": false, "nearest_neighbours_Å": {"Pd–Sb": 2.62, "Pd–In": 2.71}, "neighbours": {"Pd1": "1 In at 2.78 Å, 4 Sb at 2.84 Å and 8 Pd (2 at 2.94, 4 at 3.01 and 2 at 3.29 Å)", "Pd2": "2 Sb at 2.62 Å, 2 In at 2.71 Å and 8 Pd (2 at 2.94, 4 at 3.01 and 2 at 3.29 Å)", "In": "9 Pd (6 at 2.71 and 3 at 2.78 Å)", "Sb": "9 Pd (3 at 2.62 and 6 at 2.84 Å)"}, "shortest_distances_of_other_pairs_Å": {"In–In": 3.29, "Sb–Sb": 3.29}, "lowest_mixture_of_other_formulas": [{"formula": "Pd5InSb", "space_group": "P4/mmm", "share_of_atoms": 0.778, "formation_energy_eV_per_atom": -0.512, "structure_is_by_analogy": true}, {"formula": "PdSb", "space_group": "P6_3/mmc", "share_of_atoms": 0.222, "formation_energy_eV_per_atom": -0.429, "structure_is_from": "the Materials Project"}], "energy_above_that_mixture_meV_per_atom": 14}, "structure": {"cell": {"a": 7.371, "c": 3.287}, "sites": [["Pd", "3f", 0.3769, 0, 0], ["Pd", "3g", 0.7076, 0, 0.5], ["In", "1a", 0, 0, 0], ["Sb", "2d", "1/3", "2/3", 0.5]], "relaxed_in": "r²SCAN", "before_relaxation": {"source": "a calculated one from the Alexandria database", "space_group": "P-62m", "cell": {"a": 7.442, "c": 3.301}, "sites": [["Pd", "3f", 0.3774, 0, 0], ["Pd", "3g", 0.7068, 0, 0.5], ["In", "1a", 0, 0, 0], ["Sb", "2d", "1/3", "2/3", 0.5]]}}, "notes_on_the_results": {"notes": ["The relaxed crystal is itself among the listed phases, one from Alexandria.", "No lower state came from starting with parallel spins."]}, "run_times": {"relaxation_and_ground_state": ["The learned potential PET-MAD, first guess at the structure, which DFT may not use (9 atoms): 16 s on 4 vCPUs (AMD EPYC).", "r²SCAN single point, 5 runs (9 atoms): from 11 s (275 k-points, light settings) to 22 s (735 k-points) on 4 vCPUs (AMD EPYC), summing to 81 s.", "r²SCAN relaxation (9 atoms, 275 k-points, 5 steps): 19 s on 4 vCPUs (AMD EPYC).", "r²SCAN single point with band energies (9 atoms, 324 k-points, bands at 144 k-points): 13 s on 16 vCPUs (AMD EPYC).", "r²SCAN single point with density of states (9 atoms, 144 k-points, 1,152-point k-mesh for the density of states): 21 s on 4 vCPUs (AMD EPYC).", "r²SCAN+SOC single point with density of states (9 atoms, 144 k-points, 1,152-point k-mesh for the density of states): 27 s on 16 vCPUs (AMD EPYC).", "Together these used 20 vCPU-minutes."]}}